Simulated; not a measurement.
{"formula": "YScAl4", "space_group": "F-43m", "property": "Bader charges", "method": {"name": "r²SCAN, with Bader's analysis of the density", "program": "our DFT code", "known_error": "In our tests on over 100 crystals, our DFT code's and VASP's mean charges of an element differed by 0.01 e in the median, and by about 0.3 e at most, in perchlorates, where our DFT code's match a calculation with all the electrons."}, "notes": ["A Bader charge is not an oxidation state: in a salt it's usually smaller, and in an alloy it also counts how the atoms share the space.", "Our own script averages the atoms' charges, and gives any maximum of the density on a bond between two like atoms of a non-metal or metalloid to those atoms.", "Electrons between the atoms, as in an electride, count as an atom's unless the density has a maximum there."], "structure": {"cell": {"a": 7.712}, "sites": [["Y", "4a", 0, 0, 0], ["Sc", "4c", 0.25, 0.25, 0.25], ["Al", "16e", 0.6248, 0.6248, 0.6248]], "relaxed_in": "r²SCAN", "starting_structure": "a calculated one from the Alexandria database"}, "values": {"mean_charges_e": {"Y": 1.38, "Sc": 1.35, "Al": -0.68}, "mean_basin_volumes_Å3": {"Y": 16.7, "Sc": 13.3, "Al": 21.1}}, "ground_state": {"method": "r²SCAN", "program": "our DFT code", "energy_above_hull_meV_per_atom": 11, "magnetic_order": "none"}, "run_times": {"this_property": ["Our DFT code, r²SCAN single point with Bader charges (6 atoms, 9×9×9 k-mesh): 8 s on 4 vCPUs (AMD EPYC)."]}}